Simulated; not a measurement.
{"formula": "Sr2ZnSi2O7", "space_group": "P-42_1m", "property": "quasiparticle band gap", "method": {"name": "G₀W₀ from r²SCAN with the DFT code's correction for the incomplete basis and the self-energy's off-diagonal terms, without phonons or spin–orbit coupling, but for the values that name the coupling", "program": "The DFT code, with the basis correction and the off-diagonal terms from", "known_error": "In our tests on 8 compounds of Zn, G₀W₀ from r²SCAN with the basis correction and the self-energy's diagonal alone missed 4 measured band gaps by 0.3 eV on average (by 11% in the median) and by 0.6 at worst, and was too wide in 3 and too narrow in 1. It lay from 0.13 eV below to 1.20 eV above the 4 measured optical gaps, which excitons can lower, and differed from them by 18% in the median. Spin–orbit coupling was included in those tests. This record also has the off-diagonal terms, which usually narrow the gaps of Zn's oxides. With them and with spin–orbit coupling, in 3 compounds of Zn, G₀W₀ from r²SCAN missed 3 measured band gaps by 0.2 eV on average (by 9% in the median) and by 0.3 at worst, and was too wide in 2 and too narrow in 1."}, "notes": ["For the gap with spin–orbit coupling, each band edge is moved as the coupling moves it in r²SCAN.", "Excitons absorb light below this gap: by some tens of meV in a covalent semiconductor, by up to several tenths of an eV in an oxide, and by 1 to 4 eV where molecular ions or separate groups, such as NO₂⁻ or VO₄³⁻, hold them."], "values": {"band_gap_eV": 7.17, "gap_type": "indirect", "valence_top_at": "Z", "conduction_bottom_at": "Γ", "least_direct_gap_eV": 7.57, "least_direct_gap_at": "Γ", "numerical_error_eV": 0.26, "quasiparticle_weight_at_valence_top": 0.8, "quasiparticle_weight_at_conduction_bottom": 0.86, "gap_between_the_same_states_in_r²SCAN_eV": 4.59, "gap_between_the_same_states_with_bare_exchange_eV": 14.7, "band_gap_with_spin_orbit_eV": 7.17, "least_direct_gap_with_spin_orbit_eV": 7.56}, "structure": {"cell": {"a": 8.002, "c": 5.169}, "sites": [["Sr", "4e", 0.1655, 0.6655, 0.4931], ["Zn", "2a", 0, 0, 0], ["Si", "4e", 0.3613, 0.8613, 0.0529], ["O", "2c", 0, 0.5, 0.8393], ["O", "4e", 0.3603, 0.8603, 0.7432], ["O", "8f", 0.0799, 0.1903, 0.8012]], "relaxed_in": "r²SCAN", "starting_structure": "a calculated one from the Materials Project"}, "ground_state": {"method": "r²SCAN", "program": "dft", "energy_above_hull_meV_per_atom": 0, "band_gap_eV": 4.59, "magnetic_order": "none"}, "notes_on_the_results": {"notes": ["On 16 k-points, with the screening and the empty bands cut off at 100 eV, G₀W₀'s gap is an unconverged 6.66 eV between the two states that form the edges with the basis correction, but before the bands mix. Extrapolating the mesh, from 8 and 16 points, changes that by −0.01 eV. The DFT code's own correction for the incomplete basis, taken from two further runs on that finer mesh, one without it and one with it and with the program's own choice of bands and screening cutoff, changes it by +0.64 eV. The self-energy's off-diagonal terms, which let the bands mix, are from one more run on that mesh, and change the gap by −0.11 eV. The numerical error is about ±0.26 eV, mostly from the basis. The basis's share of that error isn't measured for this crystal, but is taken as 40% of the correction, and at least 0.25 eV. That of the mixing isn't estimated, and is left out.", "Where r²SCAN mixes Zn's filled 3d levels into the valence top, the off-diagonal terms can undo part of that and raise the top, though no second code has checked by how much.", "The weights Z, the gaps between the same states and any remark on the bands' order are for the states before they mix.", "The compact d levels of Zn converge very slowly with the basis in GW, so where they form a band edge, the gap rests on the DFT code's correction for that basis, and may be off by a few tenths of an eV. Its accuracy isn't established for Zn, where the error may be larger.", "Spin–orbit coupling changes r²SCAN's gap by under 0.02 eV.", "The quasiparticle equation is linearised, but for the off-diagonal terms' effect, which is the difference between its roots with and without them. The weights Z are from the runs without the basis correction.", "The DFT code gives the quasiparticle levels and their correction for the basis, and our own scripts extrapolate them in k-points and interpolate them onto a denser mesh of k-points."]}, "run_times": {"this_property": ["G₀W₀@r²SCAN quasiparticle energies with their ground state (24 atoms, 8 k-points, 834 bands, 100 eV screening cutoff): 69 s on 4 vCPUs (AMD EPYC).", "G₀W₀@r²SCAN quasiparticle energies with their ground state (24 atoms, 16 k-points, 834 bands, 100 eV screening cutoff): 23 s on 16 vCPUs (AMD EPYC).", "r²SCAN single point with band energies (24 atoms, 24 k-points, bands at 2 k-points): 14 s on 4 vCPUs (AMD EPYC).", "G₀W₀@r²SCAN quasiparticle energies without the basis correction, with their ground state (24 atoms, 16 k-points, 834 bands, 100 eV screening cutoff): 2.0 min on 4 vCPUs (Intel Xeon).", "G₀W₀@r²SCAN quasiparticle energies with the basis correction, with their ground state (24 atoms, 16 k-points, 506 bands, 101 eV screening cutoff): 2.5 min on 4 vCPUs (Intel Xeon).", "G₀W₀@r²SCAN quasiparticle energies with the basis correction and off-diagonal terms, with their ground state (24 atoms, 16 k-points, 506 bands, 101 eV screening cutoff): 1.7 min on 4 vCPUs (Intel Xeon).", "r²SCAN+SOC single point with band energies (24 atoms, 24 k-points, with a search for the band edges over many further k-points): 31 s on 16 vCPUs (AMD EPYC).", "Together these used 45 vCPU-minutes."]}}